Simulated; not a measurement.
{"formula": "Mg16MnAl12", "space_group": "R3m", "property": "Bader charges", "method": {"name": "r²SCAN, with Bader's analysis of the density", "program": "our DFT code", "known_error": "In our tests on over 100 crystals, our DFT code's and VASP's mean charges of an element differed by 0.01 e in the median, and by about 0.3 e at most, in perchlorates, where our DFT code's match a calculation with all the electrons."}, "notes": ["Sites are numbered by element in the order of the structure's list, and are given only where an element's atoms differ by 0.05 e or more.", "A Bader charge is not an oxidation state: in a salt it's usually smaller, and in an alloy it also counts how the atoms share the space.", "Our own script averages the atoms' charges, and gives any maximum of the density on a bond between two like atoms of a non-metal or metalloid to those atoms.", "Electrons between the atoms, as in an electride, count as an atom's unless the density has a maximum there.", "The remaining notes are on the crystal's structure and ground state.", "r²SCAN can give a metal moments that are too large, or that the real one lacks, and can choose the wrong order."], "structure": {"cell": {"a": 14.661, "c": 9.098}, "sites": [["Mg", "3a", 0, 0, 0], ["Mg", "9b", 0.1006, 0.8994, 0.4964], ["Mg", "9b", 0.1161, 0.8839, 0.8894], ["Mg", "9b", 0.2008, 0.7992, 0.12], ["Mg", "18c", 0.0384, 0.3602, 0.3651], ["Mn", "3a", 0, 0, 0.315], ["Al", "9b", 0.2089, 0.7911, 0.6084], ["Al", "9b", 0.271, 0.729, 0.3716], ["Al", "18c", 0.001, 0.1824, 0.1884]], "relaxed_in": "r²SCAN", "starting_structure": "a calculated one from the Alexandria database"}, "values": {"mean_charges_e": {"Mg": 1.39, "Mn": -0.31, "Al": -1.82}, "charges_of_unlike_sites_e": {"Mg1": 1.51, "Mg2": 1.41, "Mg3": 1.39, "Mg4": 1.34, "Mg5": 1.37, "Al1": -1.88, "Al2": -1.93, "Al3": -1.74}, "mean_basin_volumes_Å3": {"Mg": 8.1, "Mn": 22.4, "Al": 34.4}}, "ground_state": {"method": "r²SCAN", "program": "our DFT code", "energy_above_hull_meV_per_atom": 35, "magnetic_order": "antiferromagnetic"}, "run_times": {"this_property": ["Our DFT code, r²SCAN single point with Bader charges (58 atoms, 96 k-points, spin-polarised): 13 min on 16 vCPUs (Intel Xeon)."]}}